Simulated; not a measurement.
{"formula": "FrNiInF6", "space_group": "Imma", "property": "effective masses", "method": {"name": "r²SCAN+U without spin–orbit coupling or phonons, as the bare bands' conductivity masses, averaged over each edge's carriers at 300 K", "program": "The DFT code and BoltzTraP2 26.3.1"}, "notes": ["A carrier's mass is the harmonic mean over directions.", "The distance to the next band is the least at one k-point, among the states within 0.1 eV of the edge.", "Spin–orbit coupling on its heavy atoms can change the masses markedly.", "The moments are held in their order, which a real crystal may have lost at 300 K. Another order, even of nearly the same energy, can halve or double a heavy mass.", "Values are capped at 50 mₑ. A heavier mass is only rough, and the interpolation's noise can make it far too light.", "These masses can depend strongly on the U, and with the same U two codes differed by a quarter in one of our tests. Real carriers in such a crystal may hop as small polarons, which are left out.", "The remaining notes are on the crystal's structure and ground state.", "Nearly all the compounds of Fr from which the hull is built are copies of like elements' compounds, so a missing competing phase is likelier than usual.", "In our tests on five chlorides and bromides, the gap in r²SCAN with a U was up to 1.5 eV too narrow. We have tested no fluoride, whose gap may be several eV too narrow.", "r²SCAN+U can choose the wrong magnetic order, or give one to a crystal that really has none."], "caution": "Some of these results are doubtful; see the notes after them.", "structure": {"cell": {"a": 7.466, "b": 7.745, "c": 10.658}, "sites": [["Fr", "4e", 0, 0.25, 0.601], ["Ni", "4c", 0.25, 0.25, 0.25], ["In", "4a", 0, 0, 0], ["F", "4e", 0, 0.25, 0.3081], ["F", "4e", 0, 0.25, 0.9203], ["F", "16j", 0.2034, 0.0628, 0.1219]], "relaxed_in": "r²SCAN+U (U = 2.4 eV on Ni)", "starting_structure": "a guess, made by putting other elements into another crystal's structure, with its cell estimated from like compounds, by learned potentials and a fit to DFT's volumes"}, "values": {"electron_mass_mₑ": 0.55, "electron_masses_by_direction_mₑ": {"along b": 0.52, "along a": 0.56, "along c": 0.57}, "electron_density_of_states_mass_mₑ": 0.54, "effective_density_of_conduction_states_at_300_K_per_cm3": 9.9e+18, "conduction_bottom_at": "Γ", "distance_to_the_next_conduction_band_of_its_spin_eV": 1.21, "hole_mass_mₑ": 5.3, "hole_masses_by_direction_mₑ": {"along a": 1.8, "along c": "over 50", "along b": "over 50"}, "hole_density_of_states_mass_mₑ": 12, "effective_density_of_valence_states_at_300_K_per_cm3": 1.1e+21, "valence_top_at": "Γ", "distance_to_the_next_valence_band_of_its_spin_eV": 0.06}, "ground_state": {"method": "r²SCAN+U", "program": "dft", "energy_above_hull_meV_per_atom": 0, "magnetic_order": "antiferromagnetic"}, "notes_on_the_results": {"notes": ["Holes, whose edge lies at Γ: 1.80 mₑ along a, 220 along c and 290 along b, with a harmonic mean of 5.31. Their density-of-states mass, with all bands and valleys, is 12.4 mₑ. At the edge's own wavevector, the next band of its spin lies 0.10 eV lower. Among the states within 0.1 eV of the edge, that vertical distance falls to about 0.06 eV."], "on_the_method": {"known_error": "We have no test on magnets or on bands as narrow as its holes', whose masses depend strongly on the functional and the U, and whose real carriers often hop as small polarons."}}, "run_times": {"this_property": ["r²SCAN+U single point with band energies, 6 runs (18 atoms, 5×5×5 k-mesh, spin-polarised): from 50 s (bands at 1 k-point) to 3.1 min (bands at 320 k-points) on 16 vCPUs (Intel Xeon), summing to 12 min.", "BoltzTraP2, band interpolation and Boltzmann transport (18 atoms, 10 bands, 579 irreducible k-points): 10 s on 4 vCPUs (AMD EPYC).", "Together these used 3.3 vCPU-hours."]}}